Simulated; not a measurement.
{"formula": "Na6AgF12", "space_group": "R-3", "property": "plasma frequency and Fermi velocity", "method": {"name": "r²SCAN", "program": "The DFT code and BoltzTraP2 26.3.1", "known_error": "In our tests on 28 metals, its plasma frequencies missed the measured ones by 13% in the median and were mostly too high, most of all in the magnets Fe and FeSn, at 1.7 and 2.6 times the measured."}, "notes": ["BoltzTraP2 interpolated the bands from 426 irreducible k-points. The sums over the Fermi surface are at 300 K, without spin–orbit coupling. The plasma frequency is Drude's, unscreened. All electrons are taken to have one mean free path λ, which isn't calculated. Correlations that make electrons heavier are left out.", "These are the figures of the magnetic order that is given, and can change much with that order.", "The remaining notes are on the crystal's structure and ground state.", "Without a U, r²SCAN can turn an insulating oxide or halide with moments into a metal.", "r²SCAN can give a metal moments that are too large, or that the real one lacks, and can choose the wrong order."], "caution": "Some of these results are doubtful; see the notes after them.", "values": {"plasma_frequency_eV": 0.24, "rms_fermi_velocity_1e5_m_per_s": 0.58, "resistivity_times_mean_free_path_1e-16_ohm_m2": 549, "lowest_plasma_frequency_eV": 0.23, "highest_plasma_frequency_eV": 0.24, "resistivity_times_mean_free_path_along_best_axis_1e-16_ohm_m2": 534, "resistivity_times_mean_free_path_along_worst_axis_1e-16_ohm_m2": 583, "spin_polarisation_of_current_percent": -25}, "structure": {"cell": {"a": 9.932, "c": 9.17}, "sites": [["Na", "18f", 0.0823, 0.2753, 0.6548], ["Ag", "3a", 0, 0, 0], ["F", "18f", 0.081, 0.2482, 0.3905], ["F", "18f", 0.0425, 0.1989, 0.8885]], "relaxed_in": "r²SCAN", "starting_structure": "a calculated one from the Alexandria database"}, "ground_state": {"method": "r²SCAN", "program": "dft", "energy_above_hull_meV_per_atom": 44, "magnetic_order": "ferromagnetic", "kind_of_order_is_decided_in_this_method": false}, "notes_on_the_results": {"notes": ["The plasma frequency is 0.24 eV in the ab plane and 0.23 along c, with a root mean square of 0.24.", "The resistivity times λ is 534 × 10⁻¹⁶ Ω m² in the ab plane and 583 along c, with a harmonic mean of 549.", "The mean plasma frequency is 0.14 eV for the majority spin and 0.19 eV for the minority spin, which add in squares. In these sums the two spins have 0.05 and 0.04 states per eV and atom, with root-mean-square velocities of 0.47 and 0.70 × 10⁵ m/s. With one relaxation time, the current's spin polarisation is 25%, in favour of the minority spin.", "In this method it has few carriers, whose number rests on a slight overlap of the bands, so these figures are only rough.", "The remaining notes are on the crystal's structure and ground state.", "The magnetic order is undecided, since the lowest states are too close to rank with confidence."]}, "run_times": {"this_property": ["r²SCAN single point with band energies, 5 runs (19 atoms, 350 k-points, spin-polarised): from 43 s (bands at 60 k-points) to 2.8 min (bands at 320 k-points) on 16 vCPUs (Intel Xeon), summing to 8.3 min.", "BoltzTraP2, band interpolation and Boltzmann transport, 3 runs (19 atoms, 5 bands): from 3 s (60 irreducible k-points) to 3 s (426 irreducible k-points) on 4 vCPUs (Intel Xeon), summing to 9 s.", "Together these used 2.2 vCPU-hours."]}}